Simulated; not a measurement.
{"material": "amorphous Ge₃₄In₅Te₆₁", "family": "selector and phase-change alloys", "design": {"base": "Te", "second": "Ge", "second_percent": 34, "third": "In", "third_percent": 5, "fourth": null, "fourth_percent": 0}, "nominal_atomic_percent": {"Ge": 34.0, "In": 5.0, "Te": 61.0}, "method": "One cell of this glass, which learned potentials quenched from the melt and DFT then relaxed. One cell's values scatter about the glass's. The melts were cooled under a load, which was chosen to bring six trial glasses near their measured densities. So fast a quench leaves more disorder than a real glass has, and the composition may really crystallise or unmix. VASP then calculated the cells in r²SCAN+rVV10 at one k-point, without spin. A cell counts as relaxed if no force is over 0.15 eV/Å. A learned potential proposes how the ions follow a strain or a field, and directions in which it slides are pinned. That can leave one cell's modulus a fifth too high. The moduli are Voigt's averages, an upper bound. Neighbours are counted within 0.4 Å of the sum of their covalent radii but not across four-membered rings, and their means are over the atoms. The mean bond length averages each kind of bond's median. The formation energy is from the elements' crystals and molecules, whose runs had their own cutoff and k-meshes, with no correction. The electrons' responses are plain r²SCAN's. The spectrum is of independent electrons on a finer mesh, with the empty bands raised by HSE06's shift. Tauc's line is fitted where α is 100,000 to 400,000 per cm. The index is at 1550 nm, from that spectrum alone. The index leaves out the defects' absorption, below the Tauc gap or under 0.25 eV in r²SCAN. A nearly gapless cell's index can be a fifth from the others'.", "check_against_measurements": {"summary": "Against measurements on chalcogenide films and glasses, this method's mean error, and its root-mean-square error in a change, were: density 3% low and 4% (32 cases, and 1 with no value); Young's modulus 14% low and 20% (32 cases); index 7% high and 11% (18 cases); dielectric constant κ 4% high and 24% (8 cases, and 2 with no value); Tauc gap 22% low and 29% (27 cases). Over amorphous materials of all sorts, they were 1% high and 2% for 50 bond lengths, and 1% high and 13% for 53 coordination numbers. Between like materials the Tauc gap did no better than predicting no change. There were too few cases to judge dielectric constant κ. No formation energy or thermal conductivity was compared.", "properties": {"density": {"bar": "met", "least_change_taken_as_resolved": "10%"}, "Young's modulus": {"bar": "missed, with an error in a change of 20%, against a bar of 13% and 44% for predicting no change", "least_change_taken_as_resolved": "22%"}, "refractive index": {"bar": "missed, with an error in a change of 11%, against a bar of 3.5% and 22% for predicting no change", "least_change_taken_as_resolved": "13%"}, "mean bond length": {"bar": "missed, with an error in a change of 2.7% among films, against a bar of 2% and 22% for predicting no change", "least_change_taken_as_resolved": "4%"}, "mean coordination number": {"bar": "missed, with an error in a change of 13% (15% among films), against a bar of 10% and 69% for predicting no change", "least_change_taken_as_resolved": "17%"}}, "failed": {"Tauc gap, between like materials": "an error in a change of 29%, against a bar of 9% and 24% for predicting no change"}}, "atoms_in_the_cell": {"Ge": 34, "In": 6, "Te": 61}, "density_g_per_cm3": 5.572, "youngs_modulus_gpa": 27.348, "mean_coordination": 2.871, "mean_bond_length_angstrom": 2.739, "formation_energy_ev_per_atom": -0.004, "refractive_index": 4.44, "tauc_gap_ev": 0.467, "bulk_modulus_gpa": 21.614, "shear_modulus_gpa": 10.607, "hse06_gap_between_levels_at_gamma_ev": 0.607, "failures": ["It gave no response to a field. The electrons didn't reach self-consistency."], "structure_from_the_learned_potential": {"cubic_cell_side_angstrom": 14.692, "positions_angstrom": {"Ge": [[2.05, 2.895, 14.022], [1.603, 3.227, 9.868], [2.052, 3.847, 6.332], [8.099, 8.463, 12.231], [11.425, 9.407, 11.109], [10.758, 12.425, 0.852], [5.499, 12.244, 5.669], [10.735, 9.363, 2.954], [7.307, 3.091, 7.212], [9.193, 12.2, 4.426], [13.167, 13.7, 3.714], [2.075, 5.96, 3.125], [7.593, 4.505, 11.86], [1.679, 9.527, 11.501], [4.899, 10.902, 1.547], [12.662, 7.576, 5.799], [6.767, 1.677, 14.655], [13.913, 2.42, 0.416], [9.82, 4.318, 0.391], [5.376, 7.073, 0.902], [13.33, 4.967, 3.136], [5.998, 13.254, 1.832], [12.707, 6.995, 0.235], [11.963, 13.031, 10.558], [4.49, 8.681, 8.801], [7.989, 11.995, 12.575], [4.292, 9.266, 12.389], [4.93, 11.447, 10.092], [12.587, 13.874, 14.317], [9.952, 5.246, 11.157], [5.784, 8.081, 4.935], [14.041, 14.412, 7.014], [3.496, 5.676, 11.654], [4.776, 1.668, 10.583]], "In": [[0.199, 9.899, 6.296], [3.57, 13.684, 13.924], [9.305, 5.433, 5.668], [8.094, 13.49, 9.05], [6.112, 4.019, 3.558], [10.44, 1.746, 8.3]], "Te": [[4.144, 4.699, 1.71], [9.307, 2.536, 5.62], [9.804, 7.646, 10.001], [0.104, 5.554, 0.739], [14.433, 8.22, 4.003], [12.329, 1.479, 13.092], [13.688, 8.081, 8.074], [10.903, 6.882, 2.107], [3.191, 7.437, 14.025], [6.871, 10.089, 6.221], [5.464, 13.609, 11.831], [9.776, 14.082, 11.504], [4.643, 3.114, 12.917], [7.857, 5.525, 8.07], [5.125, 2.748, 5.856], [3.341, 11.927, 4.136], [11.785, 5.232, 13.157], [2.233, 6.558, 5.97], [8.021, 13.866, 0.251], [9.988, 13.86, 7.09], [10.183, 10.213, 13.293], [7.605, 10.821, 9.97], [13.741, 8.219, 11.636], [1.422, 11.539, 9.733], [3.941, 4.106, 9.185], [2.586, 11.313, 0.297], [12.063, 5.08, 5.789], [1.28, 0.452, 13.038], [12.707, 10.889, 2.16], [11.882, 2.904, 2.125], [11.577, 10.988, 9.035], [4.855, 6.548, 6.938], [0.934, 3.501, 3.831], [5.755, 7.397, 10.915], [13.091, 12.126, 6.098], [14.678, 14.479, 1.181], [4.328, 0.582, 1.471], [6.317, 9.993, 14.014], [13.523, 9.352, 14.229], [14.614, 3.696, 7.986], [7.016, 13.901, 4.244], [2.213, 7.538, 9.791], [1.943, 0.022, 7.063], [13.162, 0.416, 9.407], [2.169, 0.685, 10.298], [13.657, 12.309, 12.414], [10.585, 14.109, 2.998], [7.795, 6.24, 13.932], [0.83, 4.364, 12.069], [13.042, 1.274, 5.234], [2.579, 10.787, 7.335], [7.589, 6.556, 3.674], [7.701, 1.801, 9.465], [11.625, 3.925, 9.657], [8.018, 2.545, 2.208], [8.521, 10.482, 2.277], [3.96, 8.588, 3.147], [8.956, 2.538, 13.128], [10.543, 9.081, 5.547], [5.247, 13.437, 8.022], [2.551, 14.608, 4.339]]}}, "structure_relaxed_by_dft": {"cubic_cell_side_angstrom": 14.829, "positions_angstrom": {"Ge": [[2.242, 3.196, 14.029], [1.702, 3.371, 9.864], [2.14, 4.14, 6.403], [8.186, 8.492, 12.265], [11.558, 9.413, 11.216], [10.985, 12.423, 0.957], [5.529, 12.254, 5.652], [10.906, 9.357, 2.919], [7.404, 2.968, 7.292], [9.337, 12.267, 4.436], [13.395, 13.791, 3.776], [1.913, 5.823, 3.029], [7.44, 4.612, 11.906], [1.767, 9.61, 11.635], [4.878, 11.085, 1.24], [12.76, 7.699, 5.929], [6.773, 1.481, 14.712], [13.454, 2.598, 0.611], [9.617, 4.368, 0.289], [5.37, 7.24, 0.88], [13.431, 5.041, 3.317], [6.018, 13.356, 1.817], [12.727, 6.749, 0.158], [12.295, 13.103, 10.884], [4.521, 8.867, 8.797], [8.389, 12.107, 12.701], [4.338, 9.244, 12.46], [4.927, 11.833, 10.155], [12.882, 13.915, 14.702], [9.885, 5.249, 11.038], [5.991, 8.248, 4.997], [14.167, 14.477, 7.136], [3.584, 5.765, 11.555], [4.803, 1.557, 10.718]], "In": [[0.184, 10.049, 6.459], [3.375, 13.958, 14.025], [9.375, 5.374, 5.802], [7.954, 13.693, 8.797], [6.234, 4.043, 3.558], [10.602, 1.662, 8.377]], "Te": [[4.202, 4.886, 1.806], [9.444, 2.489, 5.697], [9.838, 7.781, 10.02], [14.808, 5.059, 0.648], [14.628, 8.289, 4.183], [12.088, 1.329, 13.523], [13.864, 8.126, 8.19], [10.965, 6.846, 2.098], [3.195, 7.458, 14.118], [7.084, 10.248, 6.385], [5.435, 13.894, 12.07], [10.15, 14.17, 11.909], [4.722, 3.128, 12.966], [7.973, 5.367, 8.256], [5.224, 2.807, 5.874], [3.291, 12.104, 4.169], [11.677, 5.141, 13.196], [2.293, 6.9, 5.763], [8.119, 13.858, 0.33], [10.058, 13.903, 7.07], [10.379, 10.213, 13.412], [7.682, 11.18, 10.059], [13.8, 8.09, 11.696], [1.512, 11.669, 9.891], [4.067, 4.208, 9.122], [2.488, 11.501, 0.22], [12.179, 5.185, 5.876], [1.185, 0.778, 13.226], [12.91, 10.908, 2.217], [11.784, 3.061, 2.548], [11.734, 11.156, 9.287], [4.903, 6.762, 6.989], [0.958, 3.487, 4.007], [5.881, 7.522, 10.926], [13.2, 12.217, 6.153], [14.81, 0.391, 1.359], [4.328, 0.512, 1.499], [6.363, 10.119, 14.056], [13.792, 9.026, 14.324], [14.822, 3.811, 8.004], [7.07, 13.903, 4.206], [2.282, 7.665, 9.808], [1.93, 14.808, 7.239], [13.253, 0.37, 9.537], [2.151, 0.806, 10.499], [14.054, 12.436, 12.705], [10.786, 14.172, 3.038], [7.826, 6.322, 14.007], [0.916, 4.549, 12.036], [13.154, 1.206, 5.362], [2.631, 10.855, 7.468], [7.735, 6.55, 3.762], [7.826, 1.669, 9.583], [11.736, 3.821, 9.834], [8.013, 2.44, 2.147], [8.708, 10.547, 2.23], [4.308, 9.043, 3.025], [8.848, 2.625, 13.119], [10.601, 9.128, 5.531], [5.214, 13.669, 7.882], [2.585, 14.771, 4.549]]}}, "run_times": ["melt and quench on a learned NEP in LAMMPS, and an anneal on PET-MAD-S 1.6, 6 runs (99 to 101 atoms): 949 to 1,582 s each on 4 vCPUs (AMD EPYC).", "r²SCAN+rVV10 relaxation in VASP, 5 runs (99 to 101 atoms): 799 to 1,123 s each on 16 vCPUs (AMD EPYC, Intel Xeon).", "r²SCAN response to a field in VASP, with no result, 2 runs: 185 to 9,194 s each on 16 vCPUs (AMD EPYC).", "r²SCAN+rVV10 elastic constants in VASP, 5 runs (99 to 101 atoms): 889 to 1,671 s each on 16 vCPUs (AMD EPYC).", "HSE06 levels in VASP, 3 runs (99 to 101 atoms): 221 to 257 s each on 16 vCPUs (AMD EPYC).", "r²SCAN optical spectrum in VASP, 3 runs (99 to 101 atoms): 561 to 652 s each on 16 vCPUs (AMD EPYC, Intel Xeon).", "r²SCAN response to a field in VASP (101 atoms): 3,660 s on 16 vCPUs (AMD EPYC).", "r²SCAN+rVV10 force constants in VASP (101 atoms): 636 s on 16 vCPUs (AMD EPYC)."]}